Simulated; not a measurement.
{"formula": "YRuAl3", "space_group": "Pm-3m", "property": "Mössbauer parameters", "of": {"nucleus": "99Ru"}, "method": {"name": "r²SCAN", "program": "dft", "known_error": "In our tests its isomer shifts missed 11 measured ones by 0.06 mm/s on average, of a range of 1.9."}, "notes": ["The parameters are for atoms at rest. Velocities are for the γ ray of 89.4 keV. The coupling is eQVzz, for the excited level's tabulated quadrupole moment Q of +231 mb (Stone, IAEA, INDC(NDS)-0833, 2021).", "The isomer shift is against Ru metal, from the density at the nucleus by a straight line that is fitted to the measured shifts of 11 sites. Four of those are complex ions, which we calculated in salts of our own choice. We haven't compared this nucleus's calculated couplings with measured ones."], "caution": "Some of these results are doubtful; see the notes after them.", "structure": {"cell": {"a": 6.411}, "sites": [["Y", "3c", 0, 0.5, 0.5], ["Ru", "3d", 0.5, 0, 0], ["Al", "1b", 0.5, 0.5, 0.5], ["Al", "8g", 0.2089, 0.2089, 0.2089]], "relaxed_in": "r²SCAN", "starting_structure": "a calculated one from the Alexandria database"}, "values": {"sites": {"Ru": {"isomer_shift_mm_per_s": -0.27, "quadrupole_coupling_mm_per_s": 0.21, "Vzz_1e21_V_per_m2": 2.66, "asymmetry": 0, "Vzz_axis": "along ⟨100⟩"}}}, "ground_state": {"method": "r²SCAN", "program": "dft", "energy_above_hull_meV_per_atom": 67, "magnetic_order": "none"}, "notes_on_the_results": {"notes": ["At Ru, a coarser mesh of k-points changes the quadrupole coupling by 0.02 mm/s.", "By Löwdin's projections, Ru's d orbitals hold 7.55 electrons, and dxy + dx²−y² − (dxz + dyz)/2 − dz² is +0.08, with z along the axis of Vzz. These counts move charge from anions to cations, so they compare only between sites with like neighbours, and to about 0.03 electron. A positive imbalance makes Vzz more positive, but uneven p orbitals, which aren't counted, often outweigh it."]}, "run_times": {"this_property": ["r²SCAN single point with electric field gradients, 2 runs (15 atoms): 11 s (500 k-points) and 14 s (686 k-points) on 4 vCPUs.", "r²SCAN single point (15 atoms, 500 k-points): 12 s on 4 vCPUs (Intel Xeon).", "Together these used 2.5 vCPU-minutes."]}}